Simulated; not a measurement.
{"formula": "Cu2In2O5", "space_group": "P2/c", "property": "refractive index and optical absorption", "method": {"name": "r²SCAN by independent particles, moved to HSE06's gap, without excitons, local fields, phonons or spin–orbit coupling", "program": "dft", "known_error": "We have no test on magnets, and in our tests on 54 other crystals with direct gaps over 1.2 eV, it missed the refractive index measured below the gap by 3% on average."}, "notes": ["Spin–orbit coupling, which is left out, may change the gap and this spectrum.", "The onsets share the error of HSE06's gap. In our tests on nine magnetic oxides of copper, HSE06's gap was always wider than the measured one, by 1.4 eV on average.", "The remaining notes are on the crystal's structure and ground state.", "r²SCAN can choose the wrong magnetic order, or give one to a crystal that really has none."], "caution": "Some of these results are doubtful; see the notes after them.", "values": {"refractive_index_at_long_wavelengths": 2.13, "electronic_permittivity": 4.53, "refractive_index_at_589_nm": 2.24, "refractive_index_at_589_nm_by_polarisation": {"along b": 2.13, "at 11° from a": 2.29, "at 12° from c": 2.29}, "birefringence_at_long_wavelengths": 0.129, "birefringence_at_589_nm": 0.166, "abbe_number": null, "onset_of_direct_absorption_at_1_per_μm_eV": 2.88, "onset_above_band_gap_eV": 0.42, "onset_of_direct_absorption_at_10_per_μm_eV": 3.22, "direct_absorption_at_589_nm_per_μm": 0, "efficiency_of_an_ideal_solar_cell_0.5_μm_thick_by_direct_absorption_percent": 5.2}, "structure": {"cell": {"a": 13.386, "b": 3.296, "c": 10.577, "beta": 113.24}, "sites": [["Cu", "4g", 0.053, 0.0948, 0.4112], ["Cu", "4g", 0.4468, 0.4114, 0.3581], ["In", "4g", 0.165, 0.4574, 0.7459], ["In", "4g", 0.3354, 0.0364, 0.5811], ["O", "2e", 0, 0.4429, 0.25], ["O", "2f", 0.5, 0.0646, 0.25], ["O", "4g", 0.0973, 0.0406, 0.1025], ["O", "4g", 0.1938, 0.0423, 0.3941], ["O", "4g", 0.3064, 0.4766, 0.2007], ["O", "4g", 0.4027, 0.4569, 0.0051]], "relaxed_in": "r²SCAN", "starting_structure": "a calculated one from the Alexandria database"}, "ground_state": {"method": "r²SCAN", "program": "dft", "energy_above_hull_meV_per_atom": 25, "magnetic_order": "ferrimagnetic"}, "notes_on_the_results": {"notes": ["Every transition is moved up by 1.42 eV, which makes the least direct gap 2.52 eV, as in HSE06. The band gap in HSE06 is 2.46 eV, and without phonons nothing is absorbed between the two.", "The transition across r²SCAN's least direct gap, at Γ, is forbidden or nearly so: its Kane energy 2|p|²/m is under 0.01 eV. The first transition at that point whose mean Kane energy is 1 eV or more lies 0.96 eV higher.", "Direct absorption that is under 1 per μm, but can still matter in a thick piece, begins at the least direct gap of 2.52 eV.", "Some polarisation reaches 1 per μm at 2.87 eV, and at 2.99 eV all of them do, a spread of 0.12 eV. The first polarisation lies nearly perpendicular to the bc plane and the last at 3° from c, 79° apart.", "Up to 10 eV, the mean ε₂, smoothed by 0.1 eV, has peaks of 3.4 at 4.0 eV, 3.3 at 6.3 eV and 3.6 at 8.5 eV.", "The mean index rises by 0.1158 from 656 to 486 nm, for an Abbe number of 10.7, which doesn't count, since the crystal absorbs at or near those wavelengths.", "Sunlight (AM1.5G) offers 6.7 mA/cm² above the band gap of 2.46 eV, of which a film 500 nm thick on a mirror, with no reflection at its front, absorbs 2.7 by direct transitions. With only the radiative loss of a perfect absorber with that gap, a film's efficiency would be 5.2%. That is as uncertain as the absorption near the edge.", "The shift exceeds the gap that it corrects, so the strength of the absorption near the edge is uncertain. Where that absorption is strong, the index is uncertain too, even at long wavelengths. In a magnet one shift for all transitions is crude, and those within an ion's own shell, which colour many such crystals, are missing.", "The remaining notes are on the crystal's structure and ground state.", "Its opposed Cu moments are equal, as in an antiferromagnet, and it counts as ferrimagnetic only because no symmetry relates their sites.", "Without a U, the gap in r²SCAN of a compound with moments on an open d shell can be several times too narrow."]}, "run_times": {"this_property": ["HSE06 single point with band energies (36 atoms, 21 k-points, bands at 7 k-points, spin-polarised): 65 s on 32 vCPUs (AMD EPYC).", "r²SCAN single point with independent-particle optics (36 atoms, 96 k-points, 48-point k-mesh for the optics, 285 bands, k·p interpolation between the k-points, spin-polarised): 89 s on 16 vCPUs (AMD EPYC).", "r²SCAN single point with independent-particle optics (36 atoms, 96 k-points, 1 k-point for the optics, 45 empty bands, spin-polarised): 74 s on 16 vCPUs (AMD EPYC).", "Together these used 78 vCPU-minutes."]}}